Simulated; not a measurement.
{"step": "Ru(Me-amd)2(CO)2* → Ru(Me-amd)(CO)2* + Me-amd*", "abbreviations": {"Me-amd": "N,N'-dimethylacetamidinate, C4H9N2"}, "face": "CsCl-type RuSi(110)", "about": "Part of a network of reactions for the thermal atomic layer deposition of RuSi on itself. The slab was cut from the crystal at rev-vdW-DF2's lattice (a = 2.931 Å), and is 6.3 Å thick, with its lowest 50% of atoms held and Ru and Si outermost. In rev-vdW-DF2 it had the lowest surface energy of 8 endings of 5 low-index faces that aren't polar, each in its smallest cell, at chemical potentials midway between those of the film's equilibria with its two neighbouring solids. In rev-vdW-DF2's tests of this slab with Cl, CO and an adatom, a finer k-mesh than the energies' moved an energy of adsorption by up to 0.03 eV (1.5%), a wider cell (where the site was the same) by 0.02 eV (1.1%), and more held layers by 0.04 eV (2.2%), where the percentages are of those energies' mean size. The film is taken to be this form of the crystal, though it may grow in another, or be amorphous.", "method": "Plane-wave PAW DFT in our DFT code. rev-vdW-DF2 made the structures and vibrations, from starts that learned potentials proposed, and r²SCAN+rVV10, optB88-vdW and RPBE are single points on those structures. optB88-vdW is close kin to rev-vdW-DF2, so their agreement shows little, and RPBE has no dispersion, so it binds large fragments too weakly. A star marks what is adsorbed. Each fragment is alone in its cell on a clean face, where a film that grows is crowded and rough. Energies are electronic, with no zero-point energy unless they say so. The slab is Ru56Si56, with its lowest 56 atoms held, in a cell of 1.70 nm² by 27.5 Å, with a dipole correction. Its k-mesh is 2×2 shifted for structures and 3×3 for energies, which are extrapolated from a Gaussian smearing of 0.2 eV. Each energy had a search for lower electronic states. rev-vdW-DF2's also tested for a magnet, and the other methods have spin only where it found one. Wavenumbers are with the slab held still, so by the reduced mass the stretch of a bond to one of its atoms is too low, by up to about half where that atom is much the lighter. Reactants and products are each at their lowest found, and apart, from runs that aren't among those timed here. For a metal complex that any cycle doses, a whole silane, H2, O2, O3 and N2O, that is only among the forms in which it lands from the gas. Free molecules and solids were relaxed in rev-vdW-DF2 too, in cells and meshes of their own, and each method has one cutoff for them and the slab. Atoms count as bonded within 1.22 times the sum of their covalent radii plus 0.1 Å, and hollows of different stacking aren't told apart.", "search": "The learned potential PET-MAD began 32 scans, and refined the lowest, which it also tried at 24 other places. Another learned potential climbed from 32 copies of the lowest tops. A second search began from a low pose of Ru(Me-amd)2(CO)2* that DFT had relaxed. DFT tried 5 of the lowest paths, and a lower one may exist. Moves between sites and conformers are taken to be faster than the step. One calculator jumped between all these structures, which is the likely cause of any warning on its trajectory's energy.", "known_errors": ["Against 15 barriers of small molecules on Ru, Rh, Ir and NiAl, derived from measurements (three are those of functionals that match molecular beams, one of them RPBE), the mean absolute error was 0.41 eV (46% of the mean size) in rev-vdW-DF2, 0.50 (55%) in r²SCAN+rVV10, 0.35 (39%) in optB88-vdW and 0.16 (18%) in RPBE. On average rev-vdW-DF2 put the 7 from the gas 0.56 eV (77%) too low, the 5 splittings on the surface 0.29 eV (31%) too low and the 3 recombinations 0.28 eV (22%) too high. In rev-vdW-DF2, 29 differences between them of over 0.2 eV (0.87 on average) were 58% off, and 86% had the right sign. So rev-vdW-DF2 missed our pass mark (0.2 eV and 25%, with differences under 50% off and 85% right in sign). RPBE met it. Trends between faces are barely tested. No measured case had a halogen, a precursor or a large ligand, or was on Mo or a silicide.", "In all 26 whole reactions that were checked against tabulated enthalpies (of metal halides, carbonyls and RuO₄), all four methods put the way from the gaseous precursor to the film too far uphill, by a mean 1.6 to 1.9 eV a molecule (47% to 57% of the mean size). Their spread doesn't show this error, and how it's shared among the steps is unknown.", "A random 162 steps were searched again on PET-MAD alone, about three times as hard and from another seed. In rev-vdW-DF2 its top was over 0.1 eV lower (about 14% of a typical barrier) in 24, and that much higher in 11. Only 10 of the lower ones were converged saddles that lead to the products, and those were at most 0.5 eV lower.", "As a test of the program alone, VASP made r²SCAN+rVV10 single points on the same structures for 1099 steps of smaller fragments without spin. Its barriers differed from our DFT code's by a mean 0.004 eV (0.6% of their mean size), and by at most 0.03."], "outcome": "On the lowest proposed path DFT couldn't converge this step's saddle, so the barrier is only an estimate, which may be too high or too low. The top is no stationary point: DFT relaxed it with its reacting coordinates held where PET-MAD's path was highest, and with springs on any other bond within the adsorbate that was about to part. Its distances from the slab were held too, as a first relaxation slid away from that point or was otherwise unsound. ", "reaction_energy_eV": {"rev-vdW-DF2": -2.64, "r²SCAN+rVV10": -2.81, "optB88-vdW": -2.46, "RPBE": -2.26, "range": "0.55 eV, 22% of their mean size (0.35 eV without RPBE)", "signs": "agree"}, "in_rev-vdW-DF2": {"apart": {"Ru(Me-amd)2(CO)2*": "Ru to 1 Ru; N to 1 Ru; C to 1 Ru", "Ru(Me-amd)(CO)2*": "Ru to 2 Ru and 2 Si; N to 1 Ru (×2); C to 1 Ru", "Me-amd*": "N to 1 Ru (×2)"}, "at_the_top": {"bonds_to_the_slab_Å": {"Ru1–Si(s)": [2.87], "Ru1–Ru(s)": [2.92], "N27–Ru(s)": [2.22], "C32–Ru(s)": [1.9]}, "own_bonds_Å": {"Ru1–N6": 2.06, "C2–N6": 1.43, "N6–C7": 1.33, "C7–C8": 1.5, "Ru1–N12": 2.09, "C7–N12": 1.33, "N12–C13": 1.44, "Ru1–N21": 2.24, "C17–N21": 1.45, "N21–C22": 1.3, "C22–C23": 1.5, "Ru1–N27": 2.29, "C22–N27": 1.39, "N27–C28": 1.46, "Ru1–C32": 2.35, "C32–O33": 1.18, "Ru1–C34": 1.84, "C34–O35": 1.19}, "bader_charge_e": -0.37, "bader_charges_e": {"Ru1": 1.02, "C2": 0.39, "N6": -1.13, "C7": 1.06, "C8": 0.02, "N12": -1.1, "C13": 0.37, "C17": 0.34, "N21": -1.15, "C22": 0.98, "C23": -0.01, "N27": -1.04, "C28": 0.32, "C32": 0.76, "O33": -1.13, "C34": 0.77, "O35": -1.15}, "work_function_eV": {"clean": 5.13, "with_it": 3.7}, "d_band_centre_of_the_bonded_atoms_when_clean_eV": -1.32, "largest_move_of_a_slab_atom_Å": 0.27}}, "notes": ["Ru(Me-amd)2(CO)2* is taken as it lands from the gas, with no full bond from its Ru to the slab. A form with one may be much lower, and may be the one in which it lands on another face.", "Whatever has over nine atoms other than H is in a wider cell than the rest. Each energy is taken against its own cell's clean slab.", "Another path has a saddle in rev-vdW-DF2, at +0.37 eV from this top.", "In RPBE the reactant lies above the free molecule at this structure, so that method's rates here mean little."], "run_times": ["a search for a fragment's poses with the learned potential PET-MAD (147 atoms): 1,871 s on 16 vCPUs (AMD EPYC).", "a search for a step's saddles with the learned potential PET-MAD, 3 runs (147 atoms): 1,028 to 5,093 s each on 16 vCPUs (AMD EPYC).", "rev-vdW-DF2 search for a saddle and its ends in our DFT code, with the learned potential PET-MAD choosing the steps, 2 runs (147 atoms): 4,412 to 12,462 s each on 16 vCPUs (Intel Xeon).", "rev-vdW-DF2 relaxation of a slab in our DFT code (112 atoms): 51 s on 16 vCPUs (AMD EPYC).", "rev-vdW-DF2 single point on a slab in our DFT code, with a search for lower electronic states, 3 runs (112 to 147 atoms): 35 to 509 s each on 16 vCPUs (AMD EPYC).", "r²SCAN+rVV10 single point on a slab in our DFT code, with a search for lower electronic states, 2 runs (112 to 147 atoms): 280 to 306 s each on 16 vCPUs (AMD EPYC).", "optB88-vdW single point on a slab in our DFT code, with a search for lower electronic states, 2 runs (112 to 147 atoms): 97 to 100 s each on 16 vCPUs (AMD EPYC).", "RPBE single point on a slab in our DFT code, with a search for lower electronic states, 2 runs (112 to 147 atoms): 56 to 90 s each on 16 vCPUs (AMD EPYC).", "searches for saddles and their ends with a learned potential, and not DFT (147 atoms): 22 s on one shared H100.", "rev-vdW-DF2 relaxation of a held top in our DFT code, with the learned potential PET-MAD choosing the steps (147 atoms): 418 s on 16 vCPUs (Intel Xeon).", "rev-vdW-DF2 force constants of an adsorbate by finite differences in our DFT code, 6 runs (147 atoms): 824 to 3,611 s each on 16 vCPUs (AMD EPYC, Intel Xeon)."]}